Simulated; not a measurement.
{"material": "amorphous Si₄₁H₃₈N₂₁ at 2.170 g/cm³", "family": "covalent amorphous films", "design": {"base": "Si", "second": "N", "second_percent": 21, "third": "H", "third_percent": 38, "fourth": null, "fourth_percent": 0, "packing": 93}, "nominal_atomic_percent": {"H": 38.0, "N": 21.0, "Si": 41.0}, "method": "One cell of this glass, which learned potentials quenched from the melt and DFT then relaxed. One cell's values scatter about the glass's. Springs hindered gas molecules from forming while it was hot, and where there is Si they also hinder any O from bonding to C or H. The density is an input. So fast a quench leaves far more dangling bonds than a real film has, and the composition may really crystallise or unmix. VASP then calculated the cells in r²SCAN+rVV10 at one k-point, without spin. A learned potential proposes how the ions follow a strain or a field, and directions in which it slides are pinned. That can leave one cell's modulus a fifth too high. The moduli are Voigt's averages, an upper bound. Neighbours are counted within 0.4 Å of the sum of their covalent radii but not across four-membered rings, and their means are over the atoms other than hydrogen. The mean bond length averages each kind of bond's median, and leaves out bonds to hydrogen. The formation energy is from the elements' crystals and molecules, with no correction. The electrons' responses are plain r²SCAN's. The spectrum is of independent electrons on a finer mesh, with the empty bands raised by HSE06's shift. The index is at 633 nm, from ε∞ in a finite field, with that spectrum's dispersion.", "check_against_measurements": {"summary": "Against measurements on deposited films, at their measured densities, this method's mean error, and its root-mean-square error in a change, were: Young's modulus 15% high and 31% (9 cases, and 4 with no value); index 31% high and 76% (10 cases, and 7 with no value); dielectric constant κ 4% low and 23% (13 cases, and 1 with no value). Over amorphous materials of all sorts, they were 1% high and 2% for 50 bond lengths, and 1% high and 13% for 53 coordination numbers. The index did no better than predicting no change. No formation energy or thermal conductivity was compared.", "properties": {"Young's modulus": {"bar": "missed, with an error in a change of 31%, against a bar of 22% and 143% for predicting no change", "least_change_taken_as_resolved": "37%"}, "dielectric constant κ": {"bar": "missed, with an error in a change of 23%, against a bar of 15% and 40% for predicting no change", "least_change_taken_as_resolved": "27%"}, "mean bond length": {"bar": "missed, with an error in a change of 2.7% among films, against a bar of 2% and 22% for predicting no change", "least_change_taken_as_resolved": "4%"}, "mean coordination number": {"bar": "missed, with an error in a change of 13% (15% among films), against a bar of 10% and 69% for predicting no change", "least_change_taken_as_resolved": "17%"}}, "failed": {"refractive index": "an error in a change of 76%, against a bar of 3.5% and 18% for predicting no change"}}, "atoms_in_the_cell": {"H": 51, "N": 29, "Si": 56}, "density_g_per_cm3": 2.17, "youngs_modulus_gpa": 88.565, "mean_coordination": 3.682, "mean_bond_length_angstrom": 1.963, "formation_energy_ev_per_atom": -0.313, "pressure_gpa": 3.601, "bulk_modulus_gpa": 61.297, "shear_modulus_gpa": 35.167, "failures": [], "structure_from_the_learned_potential": {"cubic_cell_side_angstrom": 11.582, "positions_angstrom": {"H": [[9.641, 1.451, 4.303], [11.283, 4.737, 10.836], [11.293, 8.992, 0.532], [3.703, 10.03, 4.755], [0.558, 2.848, 7.336], [10.203, 7.141, 8.767], [8.39, 9.729, 10.807], [2.225, 1.211, 6.675], [2.275, 9.719, 3.01], [4.96, 9.394, 11.54], [4.715, 1.548, 7.064], [1.37, 11.1, 5.085], [10.711, 10.661, 11.007], [9.426, 5.348, 8.048], [1.29, 3.668, 5.844], [7.859, 3.507, 8.81], [8.06, 11.221, 8.727], [2.128, 1.703, 3.501], [3.353, 0.78, 4.818], [11.017, 0.597, 9.133], [10.209, 3.631, 9.205], [6.752, 4.733, 10.336], [8.699, 3.767, 6.371], [3.759, 4.569, 0.556], [4.294, 2.744, 4.635], [5.592, 0.906, 10.737], [5.323, 0.801, 8.382], [1.183, 8.335, 2.144], [7.845, 8.843, 8.851], [4.003, 8.279, 6.085], [2.654, 9.13, 0.713], [6.53, 2.605, 6.917], [10.83, 10.552, 5.423], [1.675, 3.414, 4.293], [7.541, 6.189, 8.999], [2.737, 9.505, 6.443], [1.931, 3.709, 11.256], [0.285, 11.478, 7.222], [5.479, 10.58, 9.608], [11.493, 4.967, 3.239], [2.256, 6.326, 11.43], [5.903, 10.416, 7.86], [10.458, 2.363, 6.207], [0.194, 10.009, 3.496], [10.039, 7.392, 10.819], [11.264, 5.307, 8.207], [0.413, 1.651, 4.874], [6.517, 7.268, 1.695], [7.524, 7.568, 11.126], [9.922, 0.263, 7.139], [3.527, 10.607, 7.327]], "N": [[7.612, 6.077, 6.443], [6.446, 8.212, 5.244], [8.961, 9.076, 4.226], [1.335, 6.715, 5.882], [4.647, 6.224, 10.354], [5.574, 10.257, 6.913], [8.519, 9.849, 6.54], [5.643, 7.621, 7.964], [3.531, 8.769, 9.423], [3.177, 6.401, 7.972], [1.318, 10.497, 9.634], [10.632, 8.113, 6.407], [2.146, 6.267, 3.257], [10.462, 5.399, 5.674], [4.749, 3.225, 10.065], [3.017, 3.606, 7.894], [10.298, 9.747, 8.634], [11.023, 7.345, 3.772], [0.997, 8.076, 8.326], [3.786, 5.345, 5.524], [0.695, 5.299, 8.249], [2.551, 1.527, 9.931], [9.143, 7.863, 1.627], [4.483, 1.204, 7.988], [8.246, 6.392, 3.807], [11.545, 6.464, 1.17], [2.579, 10.197, 7.189], [1.274, 4.113, 4.923], [5.485, 4.934, 8.008]], "Si": [[3.724, 6.868, 2.539], [7.942, 1.435, 2.267], [7.304, 1.74, 5.995], [5.106, 3.29, 3.504], [6.808, 11.011, 1.786], [8.182, 11.011, 11.527], [7.661, 2.791, 0.424], [3.298, 9.251, 2.056], [2.081, 2.022, 2.04], [1.272, 2.695, 10.376], [4.967, 5.548, 4.178], [1.167, 0.167, 0.969], [4.3, 11.334, 4.35], [11.205, 10.809, 9.636], [4.558, 11.258, 2.092], [7.305, 2.838, 3.965], [10.528, 7.742, 0.577], [10.778, 4.253, 4.349], [8.558, 4.828, 0.997], [9.066, 5.162, 6.633], [11.196, 1.671, 0.05], [10.985, 1.769, 3.78], [8.628, 4.704, 3.333], [3.719, 2.385, 8.963], [10.907, 4.928, 0.683], [6.182, 11.314, 5.59], [1.534, 11.52, 6.473], [2.068, 9.305, 8.728], [9.045, 1.449, 10.798], [5.415, 4.753, 9.75], [9.905, 9.446, 5.636], [1.556, 6.62, 7.61], [11.328, 11.169, 2.695], [6.649, 6.224, 7.838], [0.015, 3.049, 1.825], [9.095, 2.698, 8.908], [9.34, 7.662, 3.334], [7.531, 9.552, 5.115], [3.912, 4.991, 7.262], [11.264, 6.893, 5.424], [5.372, 8.573, 6.556], [8.601, 9.943, 8.227], [0.711, 7.033, 2.613], [1.296, 3.702, 8.316], [5.506, 2.282, 11.305], [7.759, 7.035, 0.904], [3.651, 6.013, 0.239], [4.254, 7.265, 8.997], [4.327, 2.041, 1.675], [6.963, 6.589, 4.923], [2.43, 11.495, 10.579], [9.409, 1.62, 6.93], [2.206, 5.642, 4.876], [9.114, 11.01, 2.065], [10.887, 8.244, 8.095], [4.319, 10.034, 10.369]]}}, "structure_relaxed_by_dft": {"cubic_cell_side_angstrom": 11.582, "positions_angstrom": {"H": [[9.665, 1.045, 4.556], [11.254, 4.822, 10.801], [11.329, 9.06, 0.65], [3.773, 10.049, 4.799], [0.555, 3.139, 6.955], [10.308, 7.098, 8.906], [8.344, 9.685, 10.782], [2.13, 1.339, 6.566], [2.249, 9.72, 3.148], [4.853, 9.416, 11.518], [4.654, 1.524, 7.027], [1.429, 11.034, 5.033], [10.66, 10.606, 10.966], [9.407, 5.483, 8.127], [2.743, 3.227, 5.24], [7.555, 3.273, 8.8], [8.08, 11.201, 8.666], [2.045, 1.525, 3.457], [3.385, 0.796, 4.907], [10.932, 0.567, 9.108], [9.859, 3.736, 9.274], [6.698, 4.76, 10.401], [8.523, 3.738, 6.714], [3.58, 4.623, 0.495], [4.475, 2.678, 4.723], [5.5, 0.912, 10.777], [5.429, 1.004, 8.364], [1.096, 8.373, 2.274], [7.83, 8.802, 8.759], [4.008, 8.42, 6.142], [2.54, 9.169, 0.799], [6.458, 2.617, 6.846], [11.047, 10.25, 5.399], [1.209, 3.3, 4.608], [7.535, 6.206, 9.031], [3.101, 9.901, 6.515], [1.823, 3.769, 11.015], [0.228, 11.529, 7.158], [5.452, 10.628, 9.61], [0.104, 4.561, 3.697], [2.229, 6.527, 11.416], [5.769, 10.573, 7.867], [10.409, 2.462, 6.262], [0.203, 10.004, 3.388], [10.124, 7.503, 10.798], [0.45, 5.565, 9.311], [0.35, 1.426, 5.079], [6.511, 7.294, 1.59], [7.586, 7.628, 11.055], [9.886, 0.25, 7.072], [3.373, 11.083, 7.603]], "N": [[7.572, 6.08, 6.453], [6.464, 8.229, 5.242], [9.007, 8.981, 4.208], [1.259, 6.39, 5.863], [4.588, 6.261, 10.339], [5.77, 10.285, 6.895], [8.613, 9.821, 6.47], [5.638, 7.657, 7.969], [3.505, 8.816, 9.353], [3.192, 6.444, 7.917], [1.272, 10.488, 9.598], [10.54, 7.869, 6.425], [2.174, 6.289, 3.262], [10.293, 5.19, 5.687], [4.695, 3.241, 10.062], [3.002, 3.655, 7.852], [10.293, 9.69, 8.566], [10.989, 7.136, 3.794], [1.032, 8.13, 8.149], [3.903, 5.458, 5.532], [0.658, 5.381, 8.331], [2.465, 1.544, 9.816], [9.159, 7.8, 1.602], [4.512, 1.232, 7.99], [8.214, 6.357, 3.772], [11.579, 6.497, 1.165], [2.619, 10.455, 7.236], [2.064, 3.8, 4.761], [5.483, 4.968, 8.041]], "Si": [[3.721, 6.897, 2.534], [7.922, 1.442, 2.214], [7.333, 1.809, 5.953], [5.094, 3.271, 3.5], [6.805, 11.013, 1.795], [8.148, 10.959, 11.516], [7.621, 2.785, 0.378], [3.235, 9.301, 2.123], [1.959, 2.072, 2.073], [1.159, 2.712, 10.185], [5.004, 5.561, 4.15], [1.117, 0.272, 0.884], [4.339, 11.37, 4.402], [11.155, 10.771, 9.591], [4.553, 11.275, 2.14], [7.309, 2.849, 3.896], [10.574, 7.796, 0.59], [10.466, 4.015, 4.371], [8.554, 4.84, 0.879], [8.995, 5.134, 6.769], [11.131, 1.771, 11.564], [10.904, 1.666, 3.966], [8.581, 4.699, 3.203], [3.673, 2.43, 8.919], [10.928, 4.958, 0.673], [6.285, 11.346, 5.551], [1.458, 0.046, 6.374], [2.062, 9.372, 8.623], [8.987, 1.388, 10.769], [5.376, 4.778, 9.771], [9.981, 9.275, 5.619], [1.566, 6.606, 7.556], [11.345, 11.212, 2.653], [6.641, 6.263, 7.863], [11.45, 3.076, 1.857], [8.904, 2.655, 8.914], [9.347, 7.577, 3.304], [7.602, 9.531, 5.081], [3.944, 5.032, 7.241], [11.185, 6.625, 5.442], [5.414, 8.631, 6.57], [8.595, 9.911, 8.153], [0.714, 7.013, 2.651], [1.22, 3.758, 8.113], [5.424, 2.298, 11.327], [7.767, 7.041, 0.822], [3.595, 6.088, 0.22], [4.229, 7.303, 8.966], [4.21, 2.053, 1.695], [6.966, 6.593, 4.92], [2.357, 11.529, 10.521], [9.4, 1.626, 6.942], [2.295, 5.482, 4.823], [9.141, 11.062, 2.01], [10.888, 8.159, 8.086], [4.269, 10.068, 10.325]]}}, "run_times": ["melt and quenches on learned NEPs in LAMMPS, and an anneal on PET-MAD-S 1.6, 6 runs (135 to 139 atoms): 8,286 to 8,560 s each on 4 vCPUs (AMD EPYC).", "r²SCAN+rVV10 relaxation in VASP, 6 runs (135 to 139 atoms): 518 to 2,145 s each on 16 vCPUs (AMD EPYC, Intel Xeon).", "r²SCAN response to a field in VASP, 4 runs (135 to 139 atoms): 1,086 to 2,110 s each on 16 vCPUs (AMD EPYC).", "r²SCAN+rVV10 force constants in VASP, 4 runs (135 to 139 atoms): 619 to 937 s each on 16 vCPUs (AMD EPYC, Intel Xeon).", "r²SCAN+rVV10 elastic constants in VASP, 6 runs (135 to 139 atoms): 818 to 1,916 s each on 16 vCPUs (AMD EPYC, Intel Xeon).", "HSE06 levels in VASP, 4 runs (135 to 139 atoms): 133 to 153 s each on 16 vCPUs (AMD EPYC).", "r²SCAN optical spectrum in VASP, 4 runs (135 to 139 atoms): 412 to 726 s each on 16 vCPUs (AMD EPYC)."]}